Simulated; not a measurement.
{"formula": "KOsCl6", "space_group": "C2/c", "property": "magnetic ground state among collinear orders", "method": {"name": "r²SCAN+rVV10", "program": "dft", "known_error": "On insulators without a U in our tests, it told rightly whether a magnet has a net moment or is an antiferromagnet in 124 of 135, missed measured ordered moments by 0.4 μB on average, and gave an order to 9 of 22 that really have none. Its competing phases and elements may have used any of our builds. Put on one zero, their energies agreed within 0.13 meV per atom in nine of ten, but about one magnetic run in fifty ended in another state."}, "notes": ["The moments are spins alone, and a site's is that within a sphere whose radius is about 0.4 of its atom's shortest bond. That holds only a third to three quarters of a 4d or 5d ion's spin.", "A label such as Cl1 counts that element's sites, in the structure's order.", "The values with spin–orbit coupling rest on a further run, with no atom moved and the spins started along c. All the others leave it out.", "Without a U, the gap in r²SCAN+rVV10 of a compound with moments on an open d shell can be several times too narrow.", "With spin–orbit coupling a gap in r²SCAN+rVV10 is usually too narrow, so it needn't be nearer the real one than the gap without.", "The magnetic orders were compared without spin–orbit coupling, which is strong on Os, and can change which is lowest."], "caution": "Some of these results are doubtful; see the notes after them.", "values": {"magnetic_order": "antiferromagnetic", "kind_of_order_is_decided_in_this_method": true, "net_moment_μB_per_formula_unit": 0.0, "site_moments_μB": {"Os": [1.62, -1.62], "Cl1": [0.12, -0.12], "Cl2": [0.08, -0.08], "Cl3": [0.08, -0.08]}, "with_spin_orbit": {"sizes_of_spin_moments_μB": {"Os": 1.56}}, "without_it_on_the_same_k_points": {"sizes_of_spin_moments_μB": {"Os": 1.62}}, "list_of_orders": [{"order": "the ground state's order (spins opposed in all of the Os–Os pairs at 6.40 Å, all at 6.77 Å and none at 6.92 Å)", "energy_meV_per_magnetic_atom": -22}, {"order": "spins opposed in all of the Os–Os pairs at 6.40 Å, half at 6.77 Å and half at 6.92 Å", "energy_meV_per_magnetic_atom": -21}, {"order": "spins opposed in all of the Os–Os pairs at 6.40 Å, none at 6.77 Å and all at 6.92 Å", "energy_meV_per_magnetic_atom": -19.3}, {"order": "spins opposed in half of the Os–Os pairs at 6.40 Å, half at 6.77 Å and all at 6.92 Å", "energy_meV_per_magnetic_atom": -14.5}, {"order": "parallel spins", "energy_meV_per_magnetic_atom": 0}]}, "structure": {"cell": {"a": 9.671, "b": 8.374, "c": 10.647, "beta": 94.34}, "sites": [["K", "4e", 0, 0.5119, 0.25], ["Os", "4c", 0.25, 0.25, 0], ["Cl", "8f", 0.0286, 0.1813, 0.9262], ["Cl", "8f", 0.1875, 0.5164, 0.0091], ["Cl", "8f", 0.1931, 0.2097, 0.2053]], "relaxed_in": "r²SCAN+rVV10", "starting_structure": "a calculated one from the Alexandria database"}, "ground_state": {"method": "r²SCAN+rVV10", "program": "dft", "energy_above_hull_meV_per_atom": 11}, "notes_on_the_results": {"notes": ["By their coarse meshes of k-points, the list's energies can be several meV off.", "The crystal lies 11 meV per atom above another structure of this formula, one from our own calculations in space group C2/c too but with its atoms arranged differently.", "Spins are opposed in all of the Os–Os pairs at 6.40 Å and in all at 6.77 Å. The spins form alternating (010) layers, 4.2 Å apart. With its spins parallel, the net moment is 3.00 μB per formula unit, which counts the spin outside the spheres too.", "This is the lowest state found from 11 collinear starts. The list's distances and energies, per Os, are from rougher runs with fewer k-points, on the structure relaxed from parallel spins. With the full k-points, and relaxed only where that promised a gain, this state lies 22 meV per Os below parallel spins. Relaxing this order promised next to no gain, so its structure is the one to which the parallel start relaxed. The list leaves out further states, from −13.4 up.", "The ground state's band edges weren't searched for again with spin–orbit coupling, so its gap with that may be too wide."]}}